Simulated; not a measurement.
{"formula": "K2S3", "space_group": "Cmc2_1", "property": "surface energy and band edges", "of": {"face": "(1 1 1)", "terminations": ["KS, with K at 0.40 Å beneath it as cut", "K, with S at 0.69 Å and S at 1.21 Å beneath it as cut"]}, "method": {"name": "r²SCAN+rVV10 on a slab", "program": "dft"}, "notes": ["The cut breaks 17.4 K–S (3.17 to 3.92 Å) bonds per nm², for the two new faces together.", "The slab's two sides differ, so its energy and stress are their means, and any pair of numbers is in the order of the terminations.", "The slab is bare and stoichiometric. A learned potential (PET-OMat) chose its cut.", "The remaining notes are on the crystal's structure and ground state.", "The gap in r²SCAN+rVV10 is typically 20 to 30% too narrow, by our tests."], "caution": "Some of these results are doubtful; see the notes after them.", "structure": {"cell": {"a": 7.263, "b": 9.904, "c": 7.325}, "sites": [["K", "4a", 0, 0.077, 0], ["K", "4a", 0, 0.395, 0.2266], ["S", "4a", 0, 0.2956, 0.6811], ["S", "8b", 0.2298, 0.341, 0.8424]], "relaxed_in": "r²SCAN+rVV10", "starting_structure": "a measured one from the Crystallography Open Database", "slab": {"atoms": 50, "thickness_A": 22.9, "surface_cell": {"a": 6.14, "b": 9.56, "gamma": 78.9}}}, "values": {"mean_surface_energy_J_per_m2": null, "ionisation_energy_eV": null, "electron_affinity_eV": null}, "ground_state": {"method": "r²SCAN+rVV10", "program": "dft", "energy_above_hull_meV_per_atom": 0, "magnetic_order": "none"}, "notes_on_the_results": {"notes": ["As cut, the slab has an electric field inside, from a polar cut or from charge that passes between its sides, and it wasn't relaxed. Another termination of this face needn't have one. Such a field tilts a slab's levels, and makes its energy depend on its thickness. So its figures are unreliable, and none is given as a value.", "The remaining notes are on the crystal's structure and ground state.", "Learned potentials relaxed some other structures of this formula and put them higher, and DFT didn't calculate them, so one may still be lower."], "on_the_method": {"known_error": "None applies, since it gives no value."}}, "run_times": {"this_property": ["The learned potential PET-OMat, first guess at the structure, which DFT may not use (10 atoms): 9 s on 4 vCPUs (AMD EPYC).", "The learned potential PET-OMat, screening and relaxations of candidate slabs, 5 runs (at most 128 atoms): from 48 s (1 face) to 5.2 min (13 faces) on 16 vCPUs (AMD EPYC), summing to 11 min.", "r²SCAN+rVV10 single point, 12 runs: from 9 s (40 atoms, 12 k-points, cell with vacuum) to 4.3 min (60 atoms, 36 k-points, cell with vacuum) on 16 vCPUs, summing to 13 min.", "r²SCAN+rVV10 single point, 10 runs: from 15 s (10 atoms, 72 k-points) to 59 s (30 atoms, 9 k-points, cell with vacuum) on 4 vCPUs (Intel Xeon), summing to 5.1 min.", "r²SCAN+rVV10 relaxation in a fixed cell, 6 runs (9 k-points, cell with vacuum): from 11 s (30 atoms, 6 steps) to 41 s (30 atoms, 5 steps) on 16 vCPUs, summing to 2.5 min.", "r²SCAN+rVV10 single point with band energies, 3 runs (bands at 16 k-points, cell with vacuum): from 63 s (50 atoms, 9 k-points) to 82 s (40 atoms, 12 k-points) on 16 vCPUs (Intel Xeon), summing to 3.7 min.", "r²SCAN+rVV10 single point with band energies, 2 runs (10 atoms, bands at 1 k-point): 10 s (48 k-points) and 15 s (32 k-points) on 4 vCPUs (Intel Xeon).", "HSE06 single point with band energies (10 atoms, 48 k-points, bands at 2 k-points): 23 s on 16 vCPUs (Intel Xeon).", "HSE06 single point, 3 runs (30 atoms, 4 k-points, cell with vacuum): 16 to 31 s each on 16 vCPUs, summing to 78 s.", "Together these used 9.0 vCPU-hours.", "These runs were for 7 cuts of its faces together."]}}